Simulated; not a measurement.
{"material": "ZrO2 with Ge on 6.25% of the cation sites, as a (001) film at +1% biaxial strain", "series": ["Fluorite oxides with 2 Ge on cation sites, in a cell of 32 formula units, as a (001) film at +1% strain: the host changes", "ZrO2 with 2 X on cation sites, in a cell of 32 formula units, as a (001) film at +1% strain: the element X changes", "ZrO2 with 2 Ge on cation sites, in a cell of 32 formula units, as a (001) film: the strain changes"], "method": "Plane-wave PAW DFT in our DFT code, with static nuclei, in a neutral periodic cell of 32 formula units, Zr30Ge2O64. Structures were searched with the learned potential PET-MAD, which also proposed the steps, and relaxed on r²SCAN+rVV10's forces at the k-point (¼, ¼, ¼). Values in r²SCAN, PBEsol and LDA are each relaxed again in that functional, on its own lattice, and HSE06's are single points on the r²SCAN+rVV10 structures. Energies, gaps and charges are taken on four k-points that include Γ, after a search for lower electronic states, which also tries spin in the main method, and in the others if the gap is narrow. A gap is between the last filled and the first empty level there, a defect's included. The smooth cutoff is centred at 570 eV, or 510 eV in HSE06. The film is a bulk cell with no surfaces, whose plane is held at this strain from the same composition's stress-free polar phase (positive is tensile). It can stretch and shear out of that plane. The polar phase's long axis is a, its polar and spacer layers alternate along b, and its polar axis is c. Space groups are those of the pure oxides. Each phase was tested for a plateau by relaxing its atoms further, towards 0.001 eV/Å, and then its cell if they moved, and any fall of over 0.5 meV per formula unit was kept. The cations are in one fixed quasi-random arrangement. VASP 6.6.1 repeated the r²SCAN+rVV10 points at (¼, ¼, ¼) and 600 eV. Coordinations are Hoppe's effective ones, with their weighted bond lengths. The search for the tetragonal phase leans against forms in which Hf and Zr lose their eighth bond, and of two searches for a sevenfold phase, one that keeps it whole is preferred to one that half collapses. Each rival phase is clamped to the same plane, in the lowest of the orientations that fit it best. The polar phase has the film's named orientation, and is listed again in its own lowest one, which is the fair match for its rivals. Lattices are in the first one's axes. The orientations that are tried follow the pure phase's shape and symmetry, so with dopants or vacancies an untried one can lie lower. The other methods keep the main one's orientations, which needn't be their lowest, as the functionals differ in how far they favour a denser one. A phase that wasn't found may last in an orientation that fits less well. Two cells' levels are lined up by the mean electrostatic potential at their O atoms. There is no vibrational, surface or interface energy.", "known_errors": ["The checks against measurements give mean differences, for r²SCAN+rVV10 unless another method is named. Our marks were set beforehand. A value's is in brackets, and changes between compositions or stresses have to be within 50% of their size, with 80% going the right way.", "The polar phase's lattice constants, against measured ones of HfO2 with Ce, Y or Zr and of ZrO2: 0.6% off on 16 values (mark 1%). This met our marks.", "The HSE06 gap, against a film of Hf0.5Zr0.5O2: 6% too high on 1 value (mark 10%). This met our marks.", "The tetragonal phase's energy over the monoclinic's at 0 K, against the heats of that change in hot HfO2 and ZrO2: 28% too high on 2 values (mark 30%); the change is 98% off. This missed our marks.", "Whether the dopants with which one lab found a high remanent polarisation (Y, La, Sr, Ba, Nd, Sm and Er) favour polar over monoclinic HfO2, at 6.25%, more than those with a low one (Al, Ga, In, Mg, Co and Ni): 42 of 42 pairs go the right way. This met our marks. The order within either group wasn't tested.", "Which way HfO2's phases move with more Y, Sr, Ba, Mg or Ce, against experiment: 5 of 6 go the right way. This met our marks. The wrong one is Mg's.", "Other dopants weren't checked, nor the effects of vacancies or strain.", "VASP's r²SCAN+rVV10 differs by 6% on 23 energies (of 36 meV per formula unit on average).", "In undoped crystals, on 33 energies (of 47 meV per formula unit on average), the differences from the RPA are 6% for r²SCAN+rVV10, 33% for r²SCAN, 13% for PBEsol, 35% for LDA and 50% for HSE06.", "A doped cell's stress-free phases are searched twice, the second time harder. So a lower form may remain.", "Another quasi-random arrangement of the dopants changed 84 energies between phases by 24% on average, and 28 meV per formula unit at most."], "doubts": ["Some of these results are doubtful; see the notes after them."], "energy_over_the_polar_phase_meV_per_formula_unit": {"monoclinic (P2₁/c)": {"r²SCAN+rVV10": -31.2, "r²SCAN": -45.8, "PBEsol": -46.9, "LDA": -35.8, "HSE06": -59.7, "r²SCAN+rVV10 in VASP": -30.8, "methods_agree_on_the_sign": "yes"}, "antipolar orthorhombic (Pbca)": {"r²SCAN+rVV10": 28.4, "r²SCAN": 40.7, "PBEsol": 24.8, "LDA": 15.4, "HSE06": 46.4, "r²SCAN+rVV10 in VASP": 27.9, "methods_agree_on_the_sign": "yes"}, "tetragonal (P4₂/nmc)": {"r²SCAN+rVV10": -10.9, "r²SCAN": -10.9, "PBEsol": -7.0, "LDA": -10.9, "HSE06": -11.7, "r²SCAN+rVV10 in VASP": -8.7, "methods_agree_on_the_sign": "yes"}, "best-oriented polar": {"r²SCAN+rVV10": -4.2, "r²SCAN": -4.3, "PBEsol": -3.8, "LDA": -3.8, "HSE06": -4.7, "r²SCAN+rVV10 in VASP": -4.1, "methods_agree_on_the_sign": "yes"}}, "lowest_of_these": {"r²SCAN+rVV10": "monoclinic", "r²SCAN": "monoclinic", "PBEsol": "monoclinic", "LDA": "monoclinic", "HSE06": "monoclinic", "r²SCAN+rVV10 in VASP": "monoclinic"}, "changes": {"from": "ZrO2 with Ge on 6.25% of the cation sites, as a (001) film at 0% biaxial strain", "the monoclinic (P2₁/c) phase's energy over that of the polar phase in the film's named orientation, in meV per formula unit": {"r²SCAN+rVV10": -20.7, "r²SCAN": -26.6, "PBEsol": -16.3, "LDA": -12.6, "HSE06": -30.6, "methods_agree_on_the_sign": "yes"}, "the antipolar orthorhombic (Pbca) phase's energy over that of the polar phase in the film's named orientation, in meV per formula unit": {"r²SCAN+rVV10": 7.6, "r²SCAN": 9.1, "PBEsol": 6.1, "LDA": 4.5, "HSE06": 9.9, "methods_agree_on_the_sign": "yes"}, "the tetragonal (P4₂/nmc) phase's energy over that of the polar phase in the film's named orientation, in meV per formula unit": {"r²SCAN+rVV10": 0.6, "r²SCAN": -1.4, "PBEsol": -0.9, "LDA": 5.5, "HSE06": -3.4, "methods_agree_on_the_sign": "no", "note": "The other case's record lists a doubt on this."}, "the best-oriented polar phase's energy over that of the polar phase in the film's named orientation, in meV per formula unit": {"r²SCAN+rVV10": -4.2, "r²SCAN": -4.3, "PBEsol": -3.8, "LDA": -3.8, "HSE06": -4.7, "methods_agree_on_the_sign": "yes"}, "the polar phase's gap, in eV": {"r²SCAN+rVV10": 0.04, "r²SCAN": 0.04, "PBEsol": 0.04, "LDA": 0.03, "HSE06": 0.03, "methods_agree_on_the_sign": "too close to tell"}, "the polar phase's last filled and first empty levels, in eV": {"HSE06": [-0.03, 0.01]}}, "phases": {"polar orthorhombic (Pca2₁)": {"search": "PET-MAD relaxed 17 starts, of which 17 kept this phase, and r²SCAN+rVV10 refined 2.", "r²SCAN+rVV10": {"a_b_c_A": [5.349, 5.093, 5.04], "angles_deg": [90.7, 89.8, 90.0], "volume_per_cation_site_A3": 34.32, "by_element": {"Ge": {"coordination": 5.4, "bond_A": 1.91, "bader_charge_e": 2.51}, "Zr": {"coordination": 6.4, "bond_A": 2.138, "bader_charge_e": 2.69}, "O": {"coordination": 3.1, "bond_A": 2.117, "bader_charge_e": -1.34}}, "mean_anion_shifts_from_fluorite_A": {"tetragonal_along_a": 0.399, "polar_along_c": 0.218, "antipolar_along_c": 0.253}, "mean_stress_in_the_plane_GPa": 3.7, "rms_shift_from_the_pure_phase_A": 0.17}, "r²SCAN": {"a_b_c_A": [5.372, 5.104, 5.054], "angles_deg": [90.6, 89.7, 90.0]}, "PBEsol": {"a_b_c_A": [5.332, 5.083, 5.028], "angles_deg": [90.7, 89.8, 90.0]}, "LDA": {"a_b_c_A": [5.28, 5.048, 4.987], "angles_deg": [90.7, 89.9, 90.0]}, "gap_eV": {"r²SCAN+rVV10": 4.34, "r²SCAN": 4.37, "PBEsol": 3.71, "LDA": 3.71, "HSE06": 5.47}}, "monoclinic (P2₁/c)": {"search": "PET-MAD relaxed 20 starts, of which 20 kept this phase, and r²SCAN+rVV10 refined 2.", "r²SCAN+rVV10": {"a_b_c_A": [5.349, 5.093, 5.152], "angles_deg": [90.0, 98.7, 90.0], "volume_per_cation_site_A3": 34.68, "by_element": {"Ge": {"coordination": 5.6, "bond_A": 1.919, "bader_charge_e": 2.53}, "Zr": {"coordination": 6.5, "bond_A": 2.128, "bader_charge_e": 2.68}, "O": {"coordination": 3.3, "bond_A": 2.112, "bader_charge_e": -1.34}}, "mean_stress_in_the_plane_GPa": -2.2}, "r²SCAN": {"a_b_c_A": [5.372, 5.104, 5.163], "angles_deg": [90.0, 98.8, 90.0]}, "PBEsol": {"a_b_c_A": [5.332, 5.083, 5.15], "angles_deg": [90.0, 99.1, 90.0]}, "LDA": {"a_b_c_A": [5.28, 5.048, 5.115], "angles_deg": [90.0, 99.2, 90.0]}, "gap_eV": {"r²SCAN+rVV10": 4.14, "r²SCAN": 4.16, "PBEsol": 3.5, "LDA": 3.47, "HSE06": 5.24}, "last_filled_and_first_empty_levels'_shifts_from_the_polar_phase_eV": {"HSE06": [0.02, -0.21]}}, "antipolar orthorhombic (Pbca)": {"search": "PET-MAD relaxed 26 starts, of which 26 kept this phase, and r²SCAN+rVV10 refined 4.", "r²SCAN+rVV10": {"a_b_c_A": [5.349, 5.093, 4.965], "volume_per_cation_site_A3": 33.81, "by_element": {"Ge": {"coordination": 5.8, "bond_A": 1.956, "bader_charge_e": 2.48}, "Zr": {"coordination": 6.7, "bond_A": 2.156, "bader_charge_e": 2.69}, "O": {"coordination": 3.3, "bond_A": 2.137, "bader_charge_e": -1.34}}, "mean_stress_in_the_plane_GPa": 5.7}, "r²SCAN": {"a_b_c_A": [5.372, 5.104, 4.977]}, "PBEsol": {"a_b_c_A": [5.332, 5.083, 4.958]}, "LDA": {"a_b_c_A": [5.28, 5.048, 4.923]}, "gap_eV": {"r²SCAN+rVV10": 3.72, "r²SCAN": 3.72, "PBEsol": 3.14, "LDA": 3.18, "HSE06": 4.84}, "last_filled_and_first_empty_levels'_shifts_from_the_polar_phase_eV": {"HSE06": [0.2, -0.43]}}, "tetragonal (P4₂/nmc)": {"search": "PET-MAD relaxed 25 starts, of which 25 kept this phase, and r²SCAN+rVV10 refined 2.", "r²SCAN+rVV10": {"a_b_c_A": [5.349, 5.093, 5.05], "angles_deg": [89.9, 86.6, 90.0], "volume_per_cation_site_A3": 34.33, "by_element": {"Ge": {"coordination": 4.0, "bond_A": 1.787, "bader_charge_e": 2.5}, "Zr": {"coordination": 6.2, "bond_A": 2.134, "bader_charge_e": 2.69}, "O": {"coordination": 2.9, "bond_A": 2.098, "bader_charge_e": -1.34}}, "mean_stress_in_the_plane_GPa": 3.4, "rms_shift_from_the_pure_phase_A": 0.22, "share_of_Hf_and_Zr_with_eight_bonds_of_those_that_vacancies_allow": 0.53}, "r²SCAN": {"a_b_c_A": [5.372, 5.104, 5.067], "angles_deg": [89.9, 86.0, 90.0]}, "PBEsol": {"a_b_c_A": [5.332, 5.083, 5.044], "angles_deg": [89.9, 86.1, 90.0]}, "LDA": {"a_b_c_A": [5.28, 5.048, 4.999], "angles_deg": [89.9, 86.6, 90.0]}, "gap_eV": {"r²SCAN+rVV10": 4.74, "r²SCAN": 4.73, "PBEsol": 4.16, "LDA": 4.2, "HSE06": 5.9}, "last_filled_and_first_empty_levels'_shifts_from_the_polar_phase_eV": {"HSE06": [-0.13, 0.29]}}, "best-oriented polar": {"search": "PET-MAD relaxed 18 starts, of which 18 kept this phase, and r²SCAN+rVV10 refined 3.", "r²SCAN+rVV10": {"a_b_c_A": [5.349, 5.093, 5.017], "angles_deg": [90.7, 90.0, 90.0], "volume_per_cation_site_A3": 34.16, "by_element": {"Ge": {"coordination": 5.5, "bond_A": 1.916, "bader_charge_e": 2.52}, "Zr": {"coordination": 6.4, "bond_A": 2.136, "bader_charge_e": 2.69}, "O": {"coordination": 3.2, "bond_A": 2.116, "bader_charge_e": -1.34}}, "mean_stress_in_the_plane_GPa": 2.4}, "r²SCAN": {"a_b_c_A": [5.372, 5.104, 5.03], "angles_deg": [90.7, 89.9, 90.0]}, "PBEsol": {"a_b_c_A": [5.332, 5.083, 5.007], "angles_deg": [90.8, 90.0, 90.0]}, "LDA": {"a_b_c_A": [5.28, 5.048, 4.968], "angles_deg": [90.8, 90.0, 90.0]}, "gap_eV": {"r²SCAN+rVV10": 4.33, "r²SCAN": 4.37, "PBEsol": 3.7, "LDA": 3.7, "HSE06": 5.46}, "last_filled_and_first_empty_levels'_shifts_from_the_polar_phase_eV": {"HSE06": [-0.01, -0.01]}}, "non-polar orthorhombic (Pbcn)": {"not_found": "It wasn't found without stress, so it wasn't tried as a film."}}, "r²SCAN+rVV10_structure_of_the_polar_phase": {"cell_A": [[10.698, 0.0, 0.0], [0.0, 10.185, 0.0], [0.036, -0.117, 10.079]], "fractional_positions": {"Ge": "0.0283 0.9916 0.0064; 0.2203 0.4973 0.2649", "Zr": "0.0162 0.0080 0.4993; 0.9894 0.2335 0.2396; 0.9805 0.2384 0.7531; 0.0217 0.5065 0.0037; 0.0072 0.5017 0.5026; 0.9879 0.7458 0.2562; 0.9860 0.7469 0.7519; 0.2391 0.0097 0.2477; 0.2308 0.0040 0.7573; 0.2682 0.2591 0.0133; 0.2632 0.2405 0.5023; 0.2315 0.5087 0.7443; 0.2702 0.7379 0.0020; 0.2592 0.7371 0.4914; 0.5083 0.0088 0.0007; 0.5116 0.0078 0.4977; 0.4928 0.2515 0.2542; 0.4806 0.2453 0.7499; 0.5217 0.5131 0.9942; 0.5158 0.5038 0.4985; 0.4898 0.7438 0.2487; 0.4799 0.7426 0.7421; 0.7358 0.0056 0.2437; 0.7279 0.0090 0.7479; 0.7617 0.2469 0.9970; 0.7667 0.2400 0.4948; 0.7416 0.5059 0.2478; 0.7377 0.5125 0.7468; 0.7670 0.7513 0.9994; 0.7614 0.7453 0.5007", "O": "0.1459 0.1403 0.1244; 0.1135 0.1409 0.3763; 0.1381 0.1415 0.6317; 0.0785 0.1119 0.8790; 0.0798 0.4010 0.1775; 0.1838 0.4065 0.4207; 0.0684 0.4034 0.6707; 0.1788 0.4004 0.9150; 0.1662 0.6195 0.1336; 0.1050 0.6305 0.3743; 0.1338 0.6425 0.6252; 0.1119 0.6436 0.8813; 0.0700 0.9035 0.1623; 0.1738 0.8968 0.4097; 0.0684 0.9046 0.6685; 0.1775 0.9036 0.9311; 0.3946 0.1250 0.1296; 0.3615 0.1053 0.3779; 0.3862 0.1071 0.6280; 0.3445 0.1204 0.8802; 0.3213 0.3703 0.1840; 0.4324 0.3379 0.4311; 0.3184 0.3462 0.6730; 0.4319 0.3490 0.9275; 0.4140 0.6342 0.1044; 0.3458 0.6014 0.3507; 0.3838 0.6084 0.6113; 0.3613 0.6086 0.8649; 0.3259 0.8546 0.1676; 0.4264 0.8380 0.4249; 0.3125 0.8421 0.6697; 0.4248 0.8525 0.9112; 0.6447 0.1409 0.1231; 0.6124 0.1390 0.3720; 0.6352 0.1436 0.6219; 0.5945 0.1383 0.8742; 0.5767 0.4059 0.1681; 0.6792 0.4007 0.4176; 0.5681 0.4096 0.6751; 0.6851 0.4096 0.9180; 0.6546 0.6384 0.1224; 0.6082 0.6363 0.3719; 0.6362 0.6406 0.6211; 0.6120 0.6487 0.8706; 0.5709 0.9057 0.1698; 0.6776 0.9049 0.4197; 0.5661 0.9046 0.6684; 0.6790 0.9113 0.9257; 0.9047 0.0968 0.0996; 0.8644 0.1070 0.3619; 0.8869 0.1085 0.6153; 0.8341 0.1361 0.8526; 0.8279 0.3394 0.1721; 0.9317 0.3408 0.4167; 0.8214 0.3507 0.6637; 0.9329 0.3502 0.9242; 0.9030 0.6104 0.1292; 0.8575 0.6098 0.3779; 0.8871 0.6123 0.6268; 0.8628 0.6188 0.8767; 0.8211 0.8403 0.1793; 0.9283 0.8446 0.4265; 0.8172 0.8442 0.6773; 0.9331 0.8643 0.9267"}}, "notes_on_the_results": {"doubts": ["The cell that is listed as tetragonal is so only on average. It has distorted with the cell's own period, and only 53% of the Hf and Zr that could have eight bonds keep them. An undistorted tetragonal phase would lie higher."]}, "run_times": ["one phase's search with PET-MAD, and its r²SCAN+rVV10 relaxations in our DFT code, 5 runs (96 atoms): 198 to 346 s each on 4 vCPUs (AMD EPYC).", "one phase's search with PET-MAD, and its r²SCAN+rVV10 relaxations in our DFT code, 5 runs (96 atoms): 180 to 361 s each on 8 vCPUs (AMD EPYC).", "tighter r²SCAN+rVV10 relaxations of the phases in our DFT code, 6 runs (96 atoms): 49 to 106 s each on 8 vCPUs (AMD EPYC, Intel Xeon).", "one phase's r²SCAN+rVV10 relaxations in our DFT code as a clamped film, with starts and steps from PET-MAD, 5 runs (96 atoms): 280 to 613 s each on 8 vCPUs (AMD EPYC, Intel Xeon).", "r²SCAN+rVV10 single points in our DFT code, with a search for lower electronic states and Bader charges (96 atoms): 3,517 s on 8 vCPUs (Intel Xeon).", "the phases, bands and saddle relaxed again in r²SCAN, in our DFT code, with steps from PET-MAD (96 atoms): 6,432 s on 8 vCPUs (Intel Xeon).", "tighter r²SCAN relaxations of the phases in our DFT code (96 atoms): 239 s on 8 vCPUs (Intel Xeon).", "r²SCAN single points in our DFT code, with a search for lower electronic states (96 atoms): 531 s on 8 vCPUs (AMD EPYC).", "the phases, bands and saddle relaxed again in PBEsol, in our DFT code, with steps from PET-MAD (96 atoms): 6,280 s on 8 vCPUs (Intel Xeon).", "tighter PBEsol relaxations of the phases in our DFT code (96 atoms): 250 s on 8 vCPUs (Intel Xeon).", "PBEsol single points in our DFT code, with a search for lower electronic states (96 atoms): 104 s on 8 vCPUs (AMD EPYC).", "the phases, bands and saddle relaxed again in LDA, in our DFT code, with steps from PET-MAD (96 atoms): 1,181 s on 8 vCPUs (Intel Xeon).", "tighter LDA relaxations of the phases in our DFT code (96 atoms): 410 s on 8 vCPUs (Intel Xeon).", "LDA single points in our DFT code, with a search for lower electronic states (96 atoms): 257 s on 8 vCPUs (Intel Xeon).", "HSE06 single points in our DFT code, with a search for lower electronic states (96 atoms): 1,536 s on 16 vCPUs (AMD EPYC)."]}